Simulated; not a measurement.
{"formula": "Ba2Cu4InGe3", "space_group": "P-4m2", "property": "relaxed structure and formation energy", "method": {"name": "r²SCAN", "program": "dft", "known_error": "On alloys and other crystals with few anions or none in our tests, it missed measured formation enthalpies by 0.05 eV per atom and volumes by 1.5% on average. Its competing phases and elements may have used any of our builds. Put on one zero, their energies agreed within 0.13 meV per atom in nine of ten, but about one magnetic run in fifty ended in another state."}, "notes": ["A learned potential took the relaxation's first steps, and DFT finished it. No distortion of lower symmetry was looked for, except any that an order of spins or orbitals brings, so the crystal may be unstable against one.", "The hull is built from a list of measured and predicted phases of these elements, in the same method. Most of those were relaxed by a learned potential and then loosely by DFT, which in a few left the potential's cell as it was.", "In our tests the cohesive energies of 22 transition metals missed by 0.4 eV per atom on average, and a compound carries its elements' errors in proportion.", "The states at the Fermi level are averaged over about 0.1 eV.", "A label such as Cu1 counts that element's sites, in the structure's order.", "The formation energy is relative to bcc Ba, fcc Cu, tetragonal In and diamond Ge.", "Our list of phases has no other structure of this formula, so none was compared."], "values": {"formation_energy_eV_per_atom": -0.291, "energy_above_hull_meV_per_atom": 96, "cohesive_energy_eV_per_atom": 3.66, "band_gap_eV": 0.0, "states_at_fermi_level_per_eV_per_atom": 0.48, "unenhanced_sommerfeld_coefficient_mJ_per_K2_per_mol_of_atoms": 1.13, "density_g_per_cm3": 6.9, "volume_Å3_per_atom": 20.75, "magnetic_order": "none", "dimensions_of_bonding": 3, "is_polar": false, "nearest_neighbours_Å": {"Cu–Ge": 2.53, "Cu–In": 2.65, "Ba–Cu": 3.36}, "neighbours": {"Ba": "8 Cu (4 at 3.36 and 4 at 3.39 Å), 6 Ge (4 at 3.39 and 2 at 3.55 Å) and 2 In at 3.55 Å [1 more Ge at 3.76 Å]", "Cu1 and Cu2": "4 Ge at 2.53 Å, 4 Cu at 3.13 Å and 4 Ba at 3.36 Å", "Cu3": "3 Ge (1 at 2.61 and 2 at 2.65 Å), 2 In at 2.65 Å and 4 Ba at 3.39 Å", "In": "4 Cu at 2.65 Å, 4 Ge at 3.13 Å and 4 Ba at 3.55 Å [distorted cuboctahedron]", "Ge1": "4 Cu at 2.65 Å, 4 In at 3.13 Å and 4 Ba at 3.55 Å [distorted cuboctahedron]", "Ge2": "5 Cu (4 at 2.53 and 1 at 2.61 Å) and 4 Ba at 3.39 Å [1 more Ba at 3.76 Å]"}, "shortest_distances_of_other_pairs_Å": {"Ge–Ge": 3.98}, "lowest_mixture_of_other_formulas": [{"formula": "Cu", "share_of_atoms": 0.35}, {"formula": "Ba2CuGe3", "space_group": "Fmmm", "share_of_atoms": 0.3, "formation_energy_eV_per_atom": -0.602, "structure_is_from": "OQMD"}, {"formula": "BaGe2", "space_group": "Pnma", "share_of_atoms": 0.225, "formation_energy_eV_per_atom": -0.631, "structure_is_from": "the Materials Project"}, {"formula": "BaIn4", "space_group": "I4/mmm", "share_of_atoms": 0.125, "formation_energy_eV_per_atom": -0.513, "structure_is_from": "the Materials Project"}], "energy_above_that_mixture_meV_per_atom": 96}, "structure": {"cell": {"a": 4.421, "c": 10.613}, "sites": [["Ba", "2g", 0, 0.5, 0.2382], ["Cu", "1a", 0, 0, 0], ["Cu", "1b", 0.5, 0.5, 0], ["Cu", "2g", 0, 0.5, 0.6385], ["In", "1c", 0.5, 0.5, 0.5], ["Ge", "1d", 0, 0, 0.5], ["Ge", "2g", 0, 0.5, 0.8843]], "relaxed_in": "r²SCAN", "before_relaxation": {"source": "a calculated one from the Alexandria database", "space_group": "P-4m2", "cell": {"a": 4.481, "c": 10.631}, "sites": [["Ba", "2g", 0, 0.5, 0.2383], ["Cu", "1a", 0, 0, 0], ["Cu", "1b", 0.5, 0.5, 0], ["Cu", "2g", 0, 0.5, 0.6396], ["In", "1c", 0.5, 0.5, 0.5], ["Ge", "1d", 0, 0, 0.5], ["Ge", "2g", 0, 0.5, 0.8845]]}}, "notes_on_the_results": {"notes": ["No lower state came from starting with parallel spins."]}, "run_times": {"relaxation_and_ground_state": ["The learned potential PET-MAD, first guess at the structure, which DFT may not use (10 atoms): 14 s on 4 vCPUs (Intel Xeon).", "r²SCAN single point, 5 runs (10 atoms): from 17 s (75 k-points, spin-polarised) to 22 s (432 k-points) on 4 vCPUs (AMD EPYC), summing to 97 s.", "r²SCAN relaxation (10 atoms, 196 k-points, 5 steps): 15 s on 16 vCPUs (AMD EPYC).", "r²SCAN single point with band energies (10 atoms, 256 k-points, bands at 121 k-points): 20 s on 16 vCPUs (AMD EPYC).", "Together these used 17 vCPU-minutes."]}}